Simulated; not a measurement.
{"formula": "Ag5CdCl12", "space_group": "P-1", "property": "relaxed structure and formation energy", "method": {"name": "r²SCAN+rVV10", "program": "dft", "known_error": "On layered crystals in our tests, it missed measured formation enthalpies by 0.08 eV per atom and volumes by 1.9% on average. Its competing phases and elements may have used any of our builds. Put on one zero, their energies agreed within 0.13 meV per atom in nine of ten, but about one magnetic run in fifty ended in another state."}, "notes": ["The hull is built from a list of measured and predicted phases of these elements, in the same method. Most of those were relaxed by a learned potential and then loosely by DFT, which in a few left the potential's cell as it was.", "In our tests the cohesive energies of 22 transition metals missed by 0.4 eV per atom on average, and a compound carries its elements' errors in proportion.", "A label such as Ag1 counts that element's sites, in the structure's order.", "The formation energy is relative to fcc Ag, hcp Cd and Cl₂ molecules.", "Our list of phases has no other structure of this formula, so none was compared.", "Without a U, the gap in r²SCAN+rVV10 of a compound with moments on an open d shell can be several times too narrow.", "r²SCAN+rVV10 can choose the wrong magnetic order, or give one to a crystal that really has none."], "caution": "Some of these results are doubtful; see the notes after them.", "values": {"formation_energy_eV_per_atom": -0.701, "energy_above_hull_meV_per_atom": 16, "cohesive_energy_eV_per_atom": 2.53, "band_gap_eV": 0.44, "density_g_per_cm3": 4.12, "volume_Å3_per_atom": 24.1, "magnetic_order": "antiferromagnetic", "kind_of_order_is_decided_in_this_method": true, "net_moment_μB_per_formula_unit": 0.0, "dimensions_of_bonding": 2, "is_polar": false, "nearest_neighbours_Å": {"Ag–Cl": 2.45, "Cd–Cl": 2.57}, "neighbours": {"Ag1, Ag2 and Ag3": "6 Cl (4 at 2.45 to 2.49 and 2 at 2.97 to 3.04 Å) [AgCl₆ octahedron, uneven bonds, angles 85 to 97°]", "Cd": "6 Cl (4 at 2.57 and 2 at 2.81 Å) [CdCl₆ octahedron, angles 86 to 94°]", "Cl1, Cl4 and Cl5": "3 Ag (2 at 2.45 to 2.47 and 1 at 3.01 to 3.04 Å, the nearest two 93 to 95° apart)", "Cl2": "2 Ag at 2.49 Å (93° apart) and 1 Cd at 2.81 Å", "Cl3 and Cl6": "2 Ag (1 at 2.46 and 1 at 2.97 Å) and 1 Cd at 2.57 Å"}, "shortest_distances_of_other_pairs_Å": {"Ag–Ag": 3.59, "Ag–Cd": 3.6}, "lowest_mixture_of_other_formulas": [{"formula": "Ag3Cl5", "space_group": "C2/m", "share_of_atoms": 0.741, "formation_energy_eV_per_atom": -0.621, "structure_is_by_analogy": true}, {"formula": "CdCl2", "space_group": "R-3m", "share_of_atoms": 0.167, "formation_energy_eV_per_atom": -1.429, "structure_is_from": "the Materials Project"}, {"formula": "Cl2", "space_group": "Cmce", "share_of_atoms": 0.093, "formation_energy_eV_per_atom": -0.207, "structure_is_from": "the Materials Project"}], "energy_above_that_mixture_meV_per_atom": 16}, "structure": {"cell": {"a": 6.458, "b": 6.444, "c": 11.622, "alpha": 85.48, "beta": 101.15, "gamma": 113.9}, "sites": [["Ag", "1a", 0, 0, 0], ["Ag", "2i", 0.1668, 0.3333, 0.5], ["Ag", "2i", 0.3331, 0.6683, 0.002], ["Cd", "1f", 0.5, 0, 0.5], ["Cl", "2i", 0.0031, 0.7105, 0.8736], ["Cl", "2i", 0.1094, 0.6511, 0.3811], ["Cl", "2i", 0.2383, 0.0404, 0.6294], ["Cl", "2i", 0.3339, 0.9572, 0.1283], ["Cl", "2i", 0.3316, 0.3787, 0.8749], ["Cl", "2i", 0.4152, 0.3084, 0.3707]], "relaxed_in": "r²SCAN+rVV10", "before_relaxation": {"source": "a calculated one from the Alexandria database", "space_group": "P-1", "cell": {"a": 6.64, "b": 6.664, "c": 12.432, "alpha": 90.3, "beta": 92.36, "gamma": 111.43}, "sites": [["Ag", "1a", 0, 0, 0], ["Ag", "2i", 0.1674, 0.3327, 0.5002], ["Ag", "2i", 0.3335, 0.6662, 0.0001], ["Cd", "1f", 0.5, 0, 0.5], ["Cl", "2i", 0.0421, 0.7138, 0.8839], ["Cl", "2i", 0.1389, 0.6431, 0.3948], ["Cl", "2i", 0.2136, 0.056, 0.6196], ["Cl", "2i", 0.2922, 0.9514, 0.116], ["Cl", "2i", 0.374, 0.3805, 0.8844], ["Cl", "2i", 0.438, 0.2912, 0.3804]]}}, "notes_on_the_results": {"notes": ["DFT reaches this structure both by itself and after a learned potential has taken the relaxation's first steps. No distortion of lower symmetry was looked for, except any that an order of spins or orbitals brings, so the crystal may be unstable against one.", "Through their 6 Cl, Ag1 and Ag3 each share edges with 6 Ag. Through its 6 Cl, Ag2 shares edges with 3 Ag and 3 Cd. Through its 6 Cl, Cd shares edges with 6 Ag.", "The strongest bonds, judged by their lengths, form layers, and the shortest contact between those is Cl–Cl at 3.49 Å.", "A non-collinear magnetic order, of which none was calculated, is likely to be lower.", "Whether the band gap is direct is left open, since the calculated cell, of 36 atoms, is nearly 6 copies of a smaller one, whose bands it folds together."]}, "run_times": {"relaxation_and_ground_state": ["The learned potential PET-MAD, first guess at the structure, which DFT may not use (18 atoms): 17 s on 4 vCPUs (AMD EPYC).", "r²SCAN+rVV10 single point, 52 runs: from 4 s (18 atoms, 32 k-points, light settings) to 94 s (18 atoms, 144 k-points, spin-polarised) on 16 vCPUs, summing to 14 min.", "r²SCAN+rVV10 relaxation, 9 runs (spin-polarised): from 7 s (18 atoms, 24 k-points, 2 steps) to 95 s (18 atoms, 90 k-points, 7 steps) on 16 vCPUs, summing to 6.7 min.", "r²SCAN+rVV10 single point with band energies, 2 runs (36 atoms, 54 k-points, spin-polarised): 53 s (bands at 52 k-points) and 4.2 min (bands at 110 k-points) on 16 vCPUs.", "Together these used 7.0 vCPU-hours."]}}